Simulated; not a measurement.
{"formula": "K2Fe(CO3)(PO4)", "space_group": "P2_1/m", "property": "effective masses", "method": {"name": "r²SCAN+U without spin–orbit coupling or phonons, as the bare bands' conductivity masses, averaged over each edge's carriers at 300 K", "program": "The DFT code and BoltzTraP2 26.3.1"}, "notes": ["A carrier's mass is the harmonic mean over directions.", "The distance to the next band is the least at one k-point, among the states within 0.1 eV of the edge.", "The masses are averaged over magnetic domains.", "The moments are held in their order, which a real crystal may have lost at 300 K. Another order, even of nearly the same energy, can halve or double a heavy mass.", "Values are capped at 50 mₑ. A heavier mass is only rough, and the interpolation's noise can make it far too light.", "These masses can depend strongly on the U, and with the same U two codes differed by a quarter in one of our tests. Real carriers in such a crystal may hop as small polarons, which are left out.", "The remaining notes are on the crystal's structure and ground state.", "In our tests on oxides, the gap in r²SCAN with a U missed measured ones by 0.5 eV on average, and was about as often too wide as too narrow.", "r²SCAN+U can choose the wrong magnetic order, or give one to a crystal that really has none."], "caution": "Some of these results are doubtful; see the notes after them.", "structure": {"cell": {"a": 5.493, "b": 6.719, "c": 9.688, "beta": 88.65}, "sites": [["K", "4f", 0.2538, 0.0262, 0.2346], ["Fe", "2e", 0.217, 0.25, 0.6342], ["C", "2e", 0.2594, 0.25, 0.8903], ["P", "2e", 0.7251, 0.25, 0.4359], ["O", "2e", 0.0489, 0.25, 0.8319], ["O", "2e", 0.2905, 0.25, 0.0164], ["O", "2e", 0.44, 0.25, 0.7987], ["O", "2e", 0.4486, 0.25, 0.4768], ["O", "2e", 0.8775, 0.25, 0.568], ["O", "4f", 0.2185, 0.562, 0.6495]], "relaxed_in": "r²SCAN+U (U = 2.5 eV on Fe)", "starting_structure": "a calculated one from the Materials Project"}, "values": {"electron_mass_mₑ": "over 50", "electron_masses_by_direction_mₑ": {"along b": "over 50", "along a": "over 50", "along c": "over 50"}, "electron_density_of_states_mass_mₑ": 21, "effective_density_of_conduction_states_at_300_K_per_cm3": 2.5e+21, "distance_to_the_next_conduction_band_of_its_spin_eV": 0.03, "hole_mass_mₑ": "over 50", "hole_masses_by_direction_mₑ": {"at 18° from [10−1]": "over 50", "along b": "over 50", "at 13° from [101]": "over 50"}, "hole_density_of_states_mass_mₑ": 23, "effective_density_of_valence_states_at_300_K_per_cm3": 2.8e+21, "distance_to_the_next_valence_band_of_its_spin_eV": 0.0}, "ground_state": {"method": "r²SCAN+U", "program": "dft", "energy_above_hull_meV_per_atom": 18, "magnetic_order": "antiferromagnetic"}, "notes_on_the_results": {"notes": ["Electrons: 160 mₑ along b, 240 along a and 12000 along c, with a harmonic mean of 280. Their density-of-states mass, with all bands and valleys, is 21.5 mₑ. At the edge's own wavevector, the next band of its spin lies 0.05 eV higher. Among the states within 0.1 eV of the edge, that vertical distance falls to about 0.03 eV.", "Holes: 170 mₑ at 18° from [10−1], 240 along b and 440 at 13° from [101], with a harmonic mean of 250. Their density-of-states mass, with all bands and valleys, is 23.0 mₑ. At the edge's own wavevector, the next band of its spin lies 0.03 eV lower. Among the states within 0.1 eV of the edge, that vertical distance falls to zero.", "The magnetic cell is twice as large as the crystal's primitive cell. That folds the bands, so the next band can be the same one, brought from another wavevector."], "on_the_method": {"known_error": "We have no test on magnets or on bands as narrow as its electrons' and holes', whose masses depend strongly on the functional and the U, and whose real carriers often hop as small polarons."}}, "run_times": {"this_property": ["r²SCAN+U single point with band energies, 4 runs (48 atoms, 60 k-points, spin-polarised): from 93 s (bands at 36 k-points) to 5.9 min (bands at 320 k-points) on 16 vCPUs, summing to 15 min.", "BoltzTraP2, band interpolation and Boltzmann transport (48 atoms, 20 bands, 43 irreducible k-points): 7 s on 4 vCPUs (AMD EPYC).", "Together these used 4.0 vCPU-hours."]}}